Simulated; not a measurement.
{"title": "β-hydride elimination, on α-cristobalite SiO₂(101) with 4.9 single silanols per nm²: first V(NEtMe)₄ binds at O–H and loses NEtMe as HNEtMe; and in this step the grafted group's NEtMe gives a hydrogen to the central atom and leaves", "sort": "β-hydride elimination", "process": "Steps of this sort occur in a precursor's thermal decomposition, as in chemical vapour deposition. These molecules and this surface are one of many combinations that were calculated for comparison, and need not be a working process.", "equation": "O–V(NEtMe)₃* → O–VH(NEtMe)₂* + MeN=CHMe", "notation": "A star marks what is bound to the surface. The atoms before a grafted atom count the surface's hydrogens that its ligands have taken, and it may be bonded to more. NEtMe is ethylmethylamido.", "surface": "α-cristobalite SiO₂(101) with 4.9 single silanols per nm², carrying the product of O–H* + V(NEtMe)₄ → O–V(NEtMe)₃* + HNEtMe. Its V atom is bonded to one O of the face's own", "molecules": ["V(NEtMe)₄, tetrakis(ethylmethylamido)vanadium"], "series": [{"series": "on α-cristobalite SiO₂(101) with 4.9 single silanols per nm²: first M(NEtMe)₄ binds at O–H and loses NEtMe as HNEtMe; and in this step the grafted group's NEtMe gives a hydrogen to the central atom and leaves", "what_changes": "the central atom M", "here": "V"}, {"series": "on α-cristobalite SiO₂(101) with 4.9 single silanols per nm²: first VL₄ binds at O–H and loses L as HL; and in this step the grafted group's L gives a hydrogen to the central atom and leaves", "what_changes": "the ligand L", "here": "NEtMe"}], "method": {"slab": "The slab was cut from the bulk crystal, with two sheets of tetrahedra. Its lowest layers are held at the bulk's places, and their cut bonds are capped with H. Its top was annealed with the learned potential PET-MAD-S 1.6, and r²SCAN+rVV10 then chose among several forms. The cell has r²SCAN+rVV10's own lattice constants. For this record DFT relaxed all but the 40 held atoms of the slab's 148 (VSi₃₂C₉H₃₉N₃O₆₄), in a periodic cell of 12.86 by 12.86 Å at 99° (1.63 nm²) that is 27.5 Å high.", "dft": "Plane-wave PAW DFT in our DFT code, with a cutoff of 540 eV (around which the plane waves fade out), the Γ point alone, Gaussian smearing of 0.01 eV and a dipole correction. Each gas is one molecule in a box, at the same cutoff. Structures were converged on r²SCAN+rVV10's own forces, to 0.03 eV/Å unless a doubt says otherwise, by our optimiser, in which a learned potential only chooses the next point. Each energy is then a single point with a search for lower electronic states, magnetic ones included. The values in HSE06-D3(BJ), rev-vdW-DF2, RPBE and ωB97M-V are such single points on r²SCAN+rVV10's structures, and not those methods' own minima or saddles. RPBE has no dispersion term, so can put a state that dispersion binds, as it does a large adsorbed molecule, far too high.", "search": "Paths were searched with the potential PET-MAD (PET-MAD-S 1.6, learned from r²SCAN without spin), with D3(BJ) added. From 3 choices of reacting atoms it relaxed 315 poses with the bonds half made, tried to climb from 36 of them to saddles, and drove the bonds from 20 other starts, and found 20 paths, repeats included. A second learned potential made 170 further searches for saddles. 8 of the lowest paths were then tried in DFT. The record gives one that runs downhill from the gas if there is one, and otherwise the lowest, preferring those without side reactions. Each saddle has a negative curvature in DFT, and was followed down on both sides. A lower path, or another reaction altogether, may exist.", "clusters": "A value “on a cluster” is the slab's in ωB97M-V, plus the named method's less ωB97M-V's on C3H13N3OV, which is cut from each structure around the reacting atoms, with H on its 5 cut bonds. A gas is its own cluster. Those runs are our DFT code's, all-electron and scalar-relativistic, with the functionals in x2c-TZVPPall with added diffuse functions, and with no counterpoise correction. CCSD(T) is on restricted Hartree–Fock orbitals, with a frozen core and frozen natural orbitals, in x2c-TZVPPall, and MP2 adds the step to x2c-QZVPPall with diffuse functions, without extrapolating. Whatever the cluster leaves out, such as most of a molecule's binding by dispersion, stays the hybrid's. As a test of the cut, the change from r²SCAN+rVV10 to ωB97M-V in the barrier differs by 0.05 eV between cluster and slab, or 3% of that value.", "zero_point_terms": "They are harmonic, from the vibrations of 16 atoms at and around the reacting bonds, with all the others held. Each is for r²SCAN+rVV10's own states, and needn't suit a method whose value is between others."}, "known_errors": ["This sort of step hasn't been checked against measurements. Where 17 of our saddles' energies from the gas were set against experiments, mostly for small molecules on silicon and metals, r²SCAN+rVV10 was off by 0.38 eV on average (70% of their mean size), and too low in 16. On the same structures the error was 0.30 eV (55%) in rev-vdW-DF2, 0.28 eV (51%) in RPBE.", "In 97 random steps of this kind, searched with one potential, a second search with twice the tries found a path more than 0.1 eV lower, or one with no barrier, in 16, where barriers averaged 0.9 eV. Three slower ones hadn't ended, and neither search can find a mechanism that wasn't among its routes.", "On our structures, mostly of non-metals, VASP's single points repeated 133 of r²SCAN+rVV10's barriers to 0.008 eV on average (1% of their mean size), and 159 reaction energies to 0.012 eV (1%). A finer k-mesh moved such values by under 0.01 eV on average (under 1%), and by 0.17 eV at most.", "Energies are electronic ones, extrapolated to no smearing, with no zero-point, thermal or entropy terms and no spin–orbit coupling. They hold for this slab and coverage, and the slab's size wasn't varied for this case."], "reacting_bonds": {"site_and_mechanism": "from a CH₂ bonded to one C and one N", "bonds_to_form": ["V112–H144"], "bonds_to_break": ["C138–H144"], "bonds_free_to_break_or_stay": ["V112–N139"]}, "outcome": "One saddle was found on the path. The path's largest rise is from the surface before the step to the products apart.", "values": [{"quantity": "barrier", "definition": "The energy of the saddle less that of the surface before the step. The path itself starts 0.15 eV above the latter, and no barrier between those two was calculated.", "eV": {"r²SCAN+rVV10": 1.81, "CCSD(T) on a cluster": 1.94, "HSE06-D3(BJ)": 1.96, "rev-vdW-DF2": 1.7, "RPBE": 1.92, "ωB97M-V": 1.93}, "agreement": "The slab's 4 methods with dispersion span 0.26 eV, or 14% of r²SCAN+rVV10's value.", "zero_point_term_to_add_eV": {"r²SCAN+rVV10": -0.13}}, {"quantity": "reverse barrier", "definition": "The energy of the saddle less that of the path's end.", "eV": {"r²SCAN+rVV10": 0.35, "CCSD(T) on a cluster": 0.44, "HSE06-D3(BJ)": 0.6, "rev-vdW-DF2": 0.4, "RPBE": 0.83, "ωB97M-V": 0.57}, "agreement": "The slab's 4 methods with dispersion span 0.25 eV, or 71% of r²SCAN+rVV10's value.", "zero_point_term_to_add_eV": {"r²SCAN+rVV10": 0.0}}, {"quantity": "largest rise", "definition": "Each method's own largest rise from one state to a later one, between the reactants and the products, among the states that it calculated. In r²SCAN+rVV10 it's from the surface before the step to the products apart.", "eV": {"r²SCAN+rVV10": 2.3, "CCSD(T) on a cluster": 2.31, "HSE06-D3(BJ)": 2.24, "rev-vdW-DF2": 2.12, "RPBE": 1.92, "ωB97M-V": 2.14}, "agreement": "The slab's 4 methods with dispersion span 0.18 eV, or 8% of r²SCAN+rVV10's value.", "zero_point_term_to_add_eV": {"r²SCAN+rVV10": -0.22}}, {"quantity": "reaction energy", "definition": "The energy of the products apart less that of the surface before the step. It's negative where the step releases energy. The surface after was relaxed from this path's end, and may not be in its lowest form.", "eV": {"r²SCAN+rVV10": 2.3, "CCSD(T) on a cluster": 2.31, "HSE06-D3(BJ)": 2.24, "rev-vdW-DF2": 2.12, "RPBE": 1.23, "ωB97M-V": 2.14}, "agreement": "The slab's 4 methods with dispersion agree on the sign, and span 0.18 eV, or 8% of r²SCAN+rVV10's value. RPBE, without dispersion, has the same sign as r²SCAN+rVV10.", "zero_point_term_to_add_eV": {"r²SCAN+rVV10": -0.22}}, {"quantity": "reaction energy before anything leaves", "definition": "The energy of the path's end less that of the surface before the step.", "eV": {"r²SCAN+rVV10": 1.47, "CCSD(T) on a cluster": 1.51, "HSE06-D3(BJ)": 1.36, "rev-vdW-DF2": 1.3, "RPBE": 1.09, "ωB97M-V": 1.36}, "agreement": "The slab's 4 methods with dispersion agree on the sign, and span 0.17 eV, or 12% of r²SCAN+rVV10's value. RPBE, without dispersion, has the same sign as r²SCAN+rVV10.", "zero_point_term_to_add_eV": {"r²SCAN+rVV10": -0.14}}, {"quantity": "desorption energy of what leaves", "definition": "The energy of the products apart less that of the path's end. It includes the surface's relaxation afterwards, and no barrier to it was searched for.", "eV": {"r²SCAN+rVV10": 0.83, "CCSD(T) on a cluster": 0.81, "HSE06-D3(BJ)": 0.88, "rev-vdW-DF2": 0.81, "RPBE": 0.14, "ωB97M-V": 0.78}, "agreement": "The slab's 4 methods with dispersion agree on the sign, and span 0.10 eV, or 12% of r²SCAN+rVV10's value. RPBE, without dispersion, has the same sign as r²SCAN+rVV10.", "zero_point_term_to_add_eV": {"r²SCAN+rVV10": -0.08}}], "rate_constants": {"about": "log₁₀ of rates in s⁻¹ over one saddle at one site, by harmonic transition-state theory. Each takes its method's energies, and r²SCAN+rVV10's quantum vibrations of the atoms that the zero-point terms cover, with those under 50 cm⁻¹ raised to that. The spread is that of the methods with dispersion. It isn't the whole error, since tunnelling, other paths, anharmonic motion and the other atoms' entropy are left out. None is given where a barrier is too low for the theory, or from a molecule that the method binds by under 3kT. They haven't been checked against measurements, and aren't rates of growth or etching.", "tables": [{"of": "From the surface before the step over the saddle. The products lie above this saddle, so the whole step can be far slower.", "rates": [{"celsius": 100, "log10_per_second": {"r²SCAN+rVV10": -10.5, "CCSD(T) on a cluster": -12.3, "HSE06-D3(BJ)": -12.5, "rev-vdW-DF2": -9.0, "RPBE": -11.9, "ωB97M-V": -12.1}, "spread_in_decades": 3.5}, {"celsius": 200, "log10_per_second": {"r²SCAN+rVV10": -5.7, "CCSD(T) on a cluster": -7.1, "HSE06-D3(BJ)": -7.2, "rev-vdW-DF2": -4.5, "RPBE": -6.8, "ωB97M-V": -6.9}, "spread_in_decades": 2.7}, {"celsius": 300, "log10_per_second": {"r²SCAN+rVV10": -2.5, "CCSD(T) on a cluster": -3.6, "HSE06-D3(BJ)": -3.8, "rev-vdW-DF2": -1.5, "RPBE": -3.4, "ωB97M-V": -3.5}, "spread_in_decades": 2.3}, {"celsius": 400, "log10_per_second": {"r²SCAN+rVV10": -0.3, "CCSD(T) on a cluster": -1.2, "HSE06-D3(BJ)": -1.4, "rev-vdW-DF2": 0.6, "RPBE": -1.1, "ωB97M-V": -1.1}, "spread_in_decades": 2.0}]}, {"of": "Backwards from the path's end over the saddle. The molecule can desorb instead, so this doesn't rank gases by how readily they react.", "rates": [{"celsius": 100, "log10_per_second": {"r²SCAN+rVV10": 7.0, "CCSD(T) on a cluster": 5.8, "HSE06-D3(BJ)": 3.6, "rev-vdW-DF2": 6.4, "RPBE": null, "ωB97M-V": 4.0}, "spread_in_decades": 3.4}, {"celsius": 200, "log10_per_second": {"r²SCAN+rVV10": 8.0, "CCSD(T) on a cluster": 7.0, "HSE06-D3(BJ)": 5.3, "rev-vdW-DF2": 7.5, "RPBE": null, "ωB97M-V": 5.6}, "spread_in_decades": 2.7}, {"celsius": 300, "log10_per_second": {"r²SCAN+rVV10": 8.6, "CCSD(T) on a cluster": 7.8, "HSE06-D3(BJ)": 6.4, "rev-vdW-DF2": 8.2, "RPBE": null, "ωB97M-V": 6.7}, "spread_in_decades": 2.2}, {"celsius": 400, "log10_per_second": {"r²SCAN+rVV10": 9.1, "CCSD(T) on a cluster": 8.4, "HSE06-D3(BJ)": 7.2, "rev-vdW-DF2": 8.7, "RPBE": null, "ωB97M-V": 7.4}, "spread_in_decades": 1.9}]}]}, "notes": ["A separate search over sites and conformers found no product of this equation alone that lies more than 0.05 eV below this path's."], "states": {"about": "All of these are r²SCAN+rVV10's, unless a key names another method. An atom's number is its place in the cell, and a bonded neighbour is any atom within about 1.3 times the sum of the covalent radii, which at a saddle can be a mere contact. Energies count from the surface before the step, with any arriving gas far away. An imaginary wavenumber is from DFT's curvature along a direction that the optimiser's model gave, so its size is a lower limit. Stiff vibrations are the harmonic ones above 1300 cm⁻¹, of the atoms around the reacting bonds alone. Atoms' moments are Hirshfeld's. A slab's gap and edges are those of the whole thin slab at its k-points, surface states and underside included, so they aren't the material's own. Where a molecule has no bound empty level, its LUMO is a state of its box. The dipole is the whole cell's, and is positive where its positive end is on top.", "in_order": [{"state": "the surface before the step", "is": "a minimum", "energy_eV": 0.0, "lengths_Å": {"V112–H144": 2.78, "C138–H144": 1.09, "V112–N139": 1.83}, "bonded_neighbours_Å": {"V112": "O98 1.83, N139 1.83, N127 1.84, N115 1.91", "C138": "H144 1.09, H145 1.10, N139 1.46, C137 1.52", "N139": "C140 1.45, C138 1.46, V112 1.83", "H144": "C138 1.09"}, "bader_charges_e": {"V112": 1.95, "C138": 0.4, "N139": -1.15, "H144": -0.01}, "moments_muB": {"cell": 1.0, "V112": 1.03}, "gap_eV": {"r²SCAN+rVV10": 2.1, "HSE06-D3(BJ)": 3.92}, "band_edges_from_the_vacuum_eV": {"r²SCAN+rVV10": {"highest_filled": -4.32, "lowest_empty": -2.22}, "HSE06-D3(BJ)": {"highest_filled": -5.7, "lowest_empty": -1.77}}, "dipole_e_Å": 0.54}, {"state": "the path's start", "is": "a minimum", "energy_eV": 0.15, "lengths_Å": {"V112–H144": 3.32, "C138–H144": 1.1, "V112–N139": 1.93}}, {"state": "the saddle", "is": "a saddle", "energy_eV": 1.81, "lengths_Å": {"V112–H144": 1.69, "C138–H144": 1.76, "V112–N139": 2.43}, "angles_deg": {"C138–H144–V112": 90, "N139–V112–H144": 72}, "imaginary_wavenumber_per_cm": 182, "bonded_neighbours_Å": {"V112": "H144 1.69, N115 1.84, N127 1.85, N139 2.43, O98 1.85, C138 2.44", "C138": "H145 1.09, N139 1.31, C137 1.50, V112 2.44", "N139": "C138 1.31, C140 1.46, V112 2.43", "H144": "V112 1.69"}, "bader_charges_e": {"V112": 1.88, "C138": 0.59, "N139": -1.26, "H144": -0.34}, "moments_muB": {"cell": 1.0, "V112": 1.05}, "gap_eV": {"r²SCAN+rVV10": 1.8, "HSE06-D3(BJ)": 3.48}, "dipole_e_Å": 0.61}, {"state": "the path's end", "is": "a minimum", "energy_eV": 1.47, "lengths_Å": {"V112–H144": 1.68, "C138–H144": 3.66, "V112–N139": 4.09}, "bonded_neighbours_Å": {"V112": "H144 1.68, O98 1.81, N115 1.82, N127 1.83", "C138": "H145 1.09, N139 1.27, C137 1.49", "N139": "C138 1.27, C140 1.45", "H144": "V112 1.68"}, "bader_charges_e": {"V112": 1.86, "C138": 0.77, "N139": -1.27, "H144": -0.48}, "moments_muB": {"cell": 1.0, "V112": 1.04}, "gap_eV": {"r²SCAN+rVV10": 1.87, "HSE06-D3(BJ)": 3.78}, "dipole_e_Å": 0.68}, {"state": "the surface after the step", "is": "a minimum", "lengths_Å": {"V112–H144": 1.69}, "stiff_vibrations_per_cm": [1654], "bonded_neighbours_Å": {"V112": "H144 1.69, O98 1.81, N115 1.82, N127 1.82", "H144": "V112 1.69"}, "bader_charges_e": {"V112": 1.86, "H144": -0.5}, "moments_muB": {"cell": 1.0, "V112": 1.04}, "gap_eV": {"r²SCAN+rVV10": 1.76, "HSE06-D3(BJ)": 3.64}, "band_edges_from_the_vacuum_eV": {"r²SCAN+rVV10": {"highest_filled": -4.48, "lowest_empty": -2.72}, "HSE06-D3(BJ)": {"highest_filled": -5.83, "lowest_empty": -2.19}}, "dipole_e_Å": 0.41}, {"state": "the leaving gas", "is": "a molecule of C₃H₇N", "bonded_neighbours_Å": {"C138": "H145 1.10, N139 1.26, C137 1.49", "N139": "C138 1.26, C140 1.44"}, "bader_charges_e": {"C138": 0.78, "N139": -1.23}, "homo_lumo_gap_eV": {"r²SCAN+rVV10": 5.21, "HSE06-D3(BJ)": 6.42}}]}, "structures": {"about": "Positions in Å of the reacting groups and the atoms that hold them, with the vacuum along +z. The slab is periodic in its plane, so two bonded atoms may be printed a cell apart. The minima and saddles are r²SCAN+rVV10's.", "the path's start": "O98 1.31 11.33 13.86; V112 1.39 11.56 15.68; N115 2.23 10.10 16.43; N127 -0.25 11.51 16.50; C137 3.98 14.76 15.59; C138 3.44 13.44 16.13; N139 1.97 13.34 16.15; C140 1.39 14.11 17.24; H141 5.07 14.76 15.66; H142 3.72 14.89 14.54; H143 3.61 15.62 16.14; H144 3.83 13.26 17.14; H145 3.83 12.64 15.50; H146 1.73 13.74 18.22; H147 1.66 15.17 17.17; H148 0.30 14.05 17.21", "the saddle": "O98 1.17 11.36 13.86; V112 0.96 11.00 15.67; N115 0.78 9.17 15.67; N127 -0.52 11.37 16.72; C137 3.79 12.63 17.30; C138 2.79 12.52 16.19; N139 1.72 13.28 16.05; C140 1.29 14.02 17.22; H141 4.50 11.80 17.24; H142 4.35 13.56 17.16; H143 3.33 12.65 18.28; H144 2.26 10.94 16.75; H145 3.19 12.11 15.26; H146 0.98 13.34 18.03; H147 2.08 14.67 17.61; H148 0.44 14.65 16.96", "the path's end": "O98 1.17 11.22 13.85; V112 1.46 10.84 15.59; N115 1.45 9.04 15.89; N127 0.37 11.55 16.89; C137 5.52 14.77 15.97; C138 4.17 14.77 15.34; N139 3.02 14.61 15.87; C140 2.83 14.39 17.29; H141 6.07 13.91 15.58; H142 6.06 15.66 15.63; H143 5.51 14.73 17.05; H144 2.99 11.37 16.01; H145 4.16 14.93 14.26; H146 2.45 13.37 17.43; H147 3.72 14.52 17.90; H148 2.05 15.08 17.64"}, "run_times": ["search for the lowest product with the learned potential PET-MAD and D3(BJ), 2 runs (148 to 161 atoms): 671 to 1,122 s each on 16 vCPUs (AMD EPYC, Intel Xeon).", "first guesses at the step's saddles with the learned potential PET-MAD and D3(BJ), 2 runs (148 to 161 atoms): 520 to 733 s each on 16 vCPUs (AMD EPYC, Intel Xeon).", "relaxations with a learned potential, and not DFT, 2 runs (137 to 148 atoms): 10 to 75 s each on one shared H100.", "checks of the proposed structures with the learned potential PET-MAD and D3(BJ), 3 runs (148 to 161 atoms): 112 to 348 s each on 8 vCPUs (AMD EPYC, Intel Xeon).", "r²SCAN+rVV10 relaxation in our DFT code, with the learned potential PET-MAD choosing the steps, 12 runs (112 to 148 atoms): 40 to 571 s each on 16 vCPUs (AMD EPYC, Intel Xeon).", "r²SCAN+rVV10 single point in our DFT code, with a search for lower electronic states, 15 runs (112 to 148 atoms): 43 to 301 s each on 16 vCPUs (AMD EPYC, AMD EPYC 9755, Intel Xeon, Intel Xeon 6975P-C).", "r²SCAN+rVV10 relaxation of a molecule in our DFT code, with the learned potential PET-MAD choosing the steps (49 atoms): 695 s on 16 vCPUs (Intel Xeon).", "r²SCAN+rVV10 single point of a molecule in our DFT code, with a search for lower electronic states (49 atoms): 124 s on 16 vCPUs (Intel Xeon).", "search for the step's paths with the learned potential PET-MAD and D3(BJ) (148 atoms): 7,243 s on 16 vCPUs (AMD EPYC).", "searches for saddles and their ends with a learned potential, and not DFT, 3 runs (148 atoms): 26 to 178 s each on one shared H100.", "turning groups about their bonds, with no energies: 3 s on 4 vCPUs (AMD EPYC).", "r²SCAN+rVV10 search for saddles and their ends in our DFT code, with the learned potential PET-MAD choosing the steps (148 atoms): 6,121 s on 16 vCPUs (Intel Xeon).", "r²SCAN+rVV10 relaxation of a molecule in our DFT code, with the learned potential PET-MAD choosing the steps (11 atoms): 18 s on 8 vCPUs (AMD EPYC).", "r²SCAN+rVV10 single point of a molecule in our DFT code, with a search for lower electronic states (11 atoms): 108 s on 8 vCPUs (Intel Xeon).", "rev-vdW-DF2 single point of a molecule in our DFT code, with a search for lower electronic states (11 atoms): 25 s on 8 vCPUs (AMD EPYC).", "RPBE single point of a molecule in our DFT code, with a search for lower electronic states (11 atoms): 13 s on 8 vCPUs (AMD EPYC).", "HSE06-D3(BJ) single point of a molecule in our DFT code, with a search for lower electronic states (11 atoms): 27 s on 8 vCPUs (AMD EPYC).", "ωB97M-V single point of a molecule in our DFT code, with a search for lower electronic states (11 atoms): 89 s on 8 vCPUs (AMD EPYC).", "rev-vdW-DF2 single point in our DFT code, with a search for lower electronic states (148 atoms): 113 s on 16 vCPUs (AMD EPYC).", "RPBE single point in our DFT code, with a search for lower electronic states (148 atoms): 67 s on 16 vCPUs (AMD EPYC).", "HSE06-D3(BJ) single point in our DFT code, with a search for lower electronic states (148 atoms): 18 s on one H100.", "ωB97M-V single point in our DFT code, with a search for lower electronic states (148 atoms): 49 s on one H100.", "rev-vdW-DF2 single points on 3 structures in our DFT code, with a search for lower electronic states (148 atoms): 248 s on 16 vCPUs (AMD EPYC).", "RPBE single points on 3 structures in our DFT code, with a search for lower electronic states (148 atoms): 231 s on 16 vCPUs (Intel Xeon).", "HSE06-D3(BJ) single points on 3 structures in our DFT code, with a search for lower electronic states (148 atoms): 59 s on one H100.", "ωB97M-V single points on 3 structures in our DFT code, with a search for lower electronic states (148 atoms): 162 s on one H100.", "r²SCAN+rVV10 force constants by finite differences in our DFT code, 4 runs (137 to 148 atoms): 939 to 4,960 s each on 16 vCPUs (AMD EPYC, Intel Xeon).", "r²SCAN+rVV10 force constants by finite differences in our DFT code (11 atoms): 497 s on 8 vCPUs (Intel Xeon).", "single points of a molecule or a capped cluster in HSE06-D3(BJ), ωB97M-V, r²SCAN+rVV10, in a triple-zeta basis, in our DFT code, 5 runs (10 to 21 atoms): 10 to 108 s each on 8 vCPUs (AMD EPYC, Intel Xeon).", "CCSD(T) of a molecule or a capped cluster in a triple-zeta basis, with MP2 in a quadruple-zeta one, in our DFT code, 3 runs (21 atoms): 1,398 to 1,579 s each on 16 vCPUs (AMD EPYC 9755, Intel Xeon 6975P-C).", "CCSD(T) of a molecule or a capped cluster in a triple-zeta basis, with MP2 in a quadruple-zeta one, in our DFT code, 2 runs (10 to 11 atoms): 26 to 264 s each on 8 vCPUs (AMD EPYC, Intel Xeon)."]}